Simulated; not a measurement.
{"formula": "PaIrPO", "space_group": "P4/nmm", "property": "relaxed structure and formation energy", "method": {"name": "r²SCAN", "program": "dft", "known_error": "On compounds of Pa to Cm in our tests, with or without rVV10, it missed over 50 measured formation enthalpies by 0.07 to 0.08 eV per atom and 147 volumes by 2.2% on average. Its competing phases and elements may have used any of our builds. Put on one zero, their energies agreed within 0.13 meV per atom in nine of ten, but about one magnetic run in fifty ended in another state."}, "notes": ["A learned potential took the relaxation's first steps, and DFT finished it. No distortion of lower symmetry was looked for, except any that an order of spins or orbitals brings, so the crystal may be unstable against one.", "The values with spin–orbit coupling rest on a further run, with no atom moved. All the others leave it out. With Pa to Cm we haven't tested the coupling's effect on the formation energy against measurement, and it can differ much between functionals and between programs.", "The hull is built from a list of measured and predicted phases of these elements, in the same method. Most of those were relaxed by a learned potential and then loosely by DFT, which in a few left the potential's cell as it was.", "In our tests the cohesive energies of 22 transition metals missed by 0.4 eV per atom on average, and a compound carries its elements' errors in proportion.", "In our tests the cohesive energies of Th to Cm missed by up to 1 eV per atom.", "The states at the Fermi level are averaged over about 0.1 eV.", "Our list of phases has no other structure of this formula, so none was compared.", "Few compounds of Pa have been made, so a missing competing phase is likelier than usual.", "Protactinium has no stable isotope, so this crystal is radioactive.", "DFT can miss strong correlation in the 5f bands of protactinium, so the real states at the Fermi level may be quite different."], "structure": {"origin_choice": 2, "cell": {"a": 3.86, "c": 8.009}, "sites": [["Pa", "2c", 0.25, 0.25, 0.3297], ["Ir", "2a", 0.75, 0.25, 0], ["P", "2c", 0.25, 0.25, 0.8228], ["O", "2b", 0.75, 0.25, 0.5]], "relaxed_in": "r²SCAN", "before_relaxation": {"source": "a calculated one from the Alexandria database", "space_group": "P4/nmm", "origin_choice": 2, "cell": {"a": 3.881, "c": 8.027}, "sites": [["Pa", "2c", 0.25, 0.25, 0.3301], ["Ir", "2a", 0.75, 0.25, 0], ["P", "2c", 0.25, 0.25, 0.8212], ["O", "2b", 0.75, 0.25, 0.5]]}}, "values": {"formation_energy_eV_per_atom": -2.087, "energy_above_hull_meV_per_atom": 12, "cohesive_energy_eV_per_atom": 7.02, "band_gap_eV": 0.0, "states_at_fermi_level_per_eV_per_atom": 0.47, "unenhanced_sommerfeld_coefficient_mJ_per_K2_per_mol_of_atoms": 1.12, "density_g_per_cm3": 13.09, "volume_Å3_per_atom": 14.92, "magnetic_order": "none", "formation_energy_with_spin_orbit_eV_per_atom": -2.092, "band_gap_with_spin_orbit_eV": 0.0, "states_at_fermi_level_with_spin_orbit_per_eV_per_atom": 0.56, "dimensions_of_bonding": 3, "is_polar": false, "nearest_neighbours_Å": {"Pa–O": 2.36, "Ir–P": 2.4}, "neighbours": {"Pa": "4 O at 2.36 Å, 4 P at 2.99 Å and 4 Ir at 3.27 Å [2 more P at 3.95 to 4.06 Å]", "Ir": "4 P at 2.40 Å, 4 Ir at 2.73 Å and 4 Pa at 3.27 Å [IrP₄ tetrahedron]", "P": "4 Ir at 2.40 Å and 4 Pa at 2.99 Å", "O": "4 Pa at 2.36 Å"}, "shortest_distances_of_other_pairs_Å": {"Pa–Pa": 3.86}, "lowest_mixture_of_other_formulas": [{"formula": "PaO2", "space_group": "Fm-3m", "share_of_atoms": 0.375, "formation_energy_eV_per_atom": -3.833, "structure_is_from": "the Materials Project"}, {"formula": "PaIrP", "space_group": "P-6m2", "share_of_atoms": 0.3, "formation_energy_eV_per_atom": -1.286, "structure_is_from": "Alexandria"}, {"formula": "IrP2", "space_group": "P2_1/c", "share_of_atoms": 0.225, "formation_energy_eV_per_atom": -0.829, "structure_is_from": "the Materials Project"}, {"formula": "PaIr3", "space_group": "Pm-3m", "share_of_atoms": 0.1, "formation_energy_eV_per_atom": -0.893, "structure_is_from": "the Materials Project"}], "energy_above_that_mixture_meV_per_atom": 12}, "notes_on_the_results": {"notes": ["Through its 4 P and 4 O, Pa shares faces with 4 Pa, edges with 4 Pa and 4 Ir, and corners with 4 Pa and 8 Ir. Through its 4 P, Ir shares edges with 4 Pa and 4 Ir, and corners with 8 Pa and 4 Ir (Ir–P–Ir 107°).", "The formation energy is relative to tetragonal Pa, fcc Ir, black P (measured enthalpies usually start from red P or else from white P, which lies higher) and O₂ molecules.", "No lower state came from starting with parallel or opposed spins."]}, "run_times": {"relaxation_and_ground_state": ["The learned potential PET-MAD, first guess at the structure, which DFT may not use (8 atoms): 13 s on 4 vCPUs (AMD EPYC).", "r²SCAN single point, 12 runs: from 7 s (8 atoms, 294 k-points, light settings) to 47 s (16 atoms, 196 k-points, spin-polarised, light settings) on 4 vCPUs (Intel Xeon), summing to 3.8 min.", "r²SCAN single point, 2 runs (16 atoms, spin-polarised, light settings): 6 s (150 k-points) and 23 s (192 k-points) on 16 vCPUs.", "r²SCAN relaxation (8 atoms, 294 k-points, 7 steps): 19 s on 4 vCPUs (Intel Xeon).", "r²SCAN single point with band energies (8 atoms, 384 k-points, bands at 186 k-points): 17 s on 4 vCPUs (Intel Xeon).", "r²SCAN single point with density of states (8 atoms, 144 k-points, 1,152-point k-mesh for the density of states): 16 s on 4 vCPUs (Intel Xeon).", "r²SCAN+SOC single point with density of states (8 atoms, 144 k-points, 1,152-point k-mesh for the density of states): 8 s on 16 vCPUs (AMD EPYC).", "Together these used 29 vCPU-minutes."]}}